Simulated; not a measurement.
{"formula": "Rb2ThRe2N6", "space_group": "C2/m", "property": "electric field gradients and quadrupole couplings", "method": {"name": "r²SCAN", "program": "dft", "known_error": "In our tests on 74 crystals, 83 quadrupole couplings of various elements lay typically 10% from the measured ones, and within 25% four times in five, though small ones can be far off."}, "notes": ["The gradients are for atoms at rest. Vzz is the tensor's principal value of largest size. A coupling is the size of eQVzz/h, for the isotope's tabulated quadrupole moment Q (Stone, IAEA, INDC(NDS)-0833, 2021). A site's number counts its element's sites in the structure's order. The gradients are calculated with harder PAW data than usual, which can change the gradients at elements other than Re by about a tenth.", "Spin–orbit coupling is left out, which can move the gradients at and beside Th and Re. In our tests it moved some heavy elements' by next to nothing, and Bi's in Bi₂Se₃ by over half.", "The remaining notes are on the crystal's structure and ground state.", "The gap in r²SCAN is typically 20 to 30% too narrow, by our tests."], "structure": {"cell": {"a": 11.014, "b": 6.316, "c": 7.418, "beta": 121.36}, "sites": [["Rb", "4i", 0.2126, 0, 0.6726], ["Th", "2a", 0, 0, 0], ["Re", "4i", 0.4437, 0, 0.2897], ["N", "4i", 0.2584, 0, 0.1844], ["N", "8j", 0.0106, 0.2642, 0.2432]], "relaxed_in": "r²SCAN", "starting_structure": "a calculated one from the Alexandria database"}, "values": {"sites": {"Rb": {"Vzz_1e21_V_per_m2": 3.65, "asymmetry": 0.22, "isotope": "87Rb", "quadrupole_coupling_size_MHz": 11.8, "highest_NQR_line_MHz": 5.94}, "Th": {"Vzz_1e21_V_per_m2": 13.6, "asymmetry": 0.57, "isotope": "229Th", "quadrupole_coupling_size_MHz": 1026, "highest_NQR_line_MHz": 292}, "Re": {"Vzz_1e21_V_per_m2": 39.1, "asymmetry": 0.05, "Vzz_axis": "at 76° to its shortest bond (to N)", "isotope": "187Re", "quadrupole_coupling_size_MHz": 1832, "highest_NQR_line_MHz": 549}, "N1": {"Vzz_1e21_V_per_m2": 6.54, "asymmetry": 0.16, "isotope": "14N", "quadrupole_coupling_size_MHz": 3.23, "highest_NQR_line_MHz": 2.55}, "N2": {"Vzz_1e21_V_per_m2": 6.33, "asymmetry": 0.18, "isotope": "14N", "quadrupole_coupling_size_MHz": 3.13, "highest_NQR_line_MHz": 2.48}}}, "ground_state": {"method": "r²SCAN", "program": "dft", "energy_above_hull_meV_per_atom": 33, "magnetic_order": "none"}, "notes_on_the_results": {"notes": ["By Löwdin's projections, Re's d orbitals hold 5.19 electrons, and dxy + dx²−y² − (dxz + dyz)/2 − dz² is −0.13, with z along the axis of Vzz. These counts move charge from anions to cations, so they compare only between sites with like neighbours, and to about 0.03 electron. A positive imbalance makes Vzz more positive, but uneven p orbitals, which aren't counted, often outweigh it."]}, "run_times": {"this_property": ["r²SCAN single point with electric field gradients (11 atoms, 180 k-points, 800 eV cutoff): 54 s on 4 vCPUs (Intel Xeon).", "r²SCAN single point (11 atoms, 180 k-points): 16 s on 4 vCPUs (Intel Xeon).", "Together these used 4.7 vCPU-minutes."]}}